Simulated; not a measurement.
{"formula": "YCu3Fe4O12", "space_group": "Im-3", "property": "magnetocrystalline anisotropy and orbital moments", "method": {"name": "r²SCAN with spin–orbit coupling, by second variation with a local stand-in for r²SCAN's exchange–correlation kernel in the spins' response", "program": "dft", "known_error": "We haven't tested its orbital moments against measurements."}, "notes": ["In the calculated order, spins are opposed in all of the Fe–Fe pairs at 3.68 Å and in none at 5.21 Å. The real crystal's pattern can be another.", "Spin–orbit coupling is added to the collinear state by second variation. In r²SCAN the spin moments within atomic spheres are Fe ±3.72 μB. This calculation leaves out the U, so its moments and gap differ from the ground state's. Without spin–orbit coupling, and on a rough k-mesh, the gap is about 0.4 eV.", "The crystal and its order are cubic, so to second order in the coupling no direction is favoured. The fourth-order constant that is left isn't calculated.", "Orbital moments are means over a site's atoms, within atomic spheres, in second variation, and positive where parallel to the atom's spin.", "The finest k-mesh has 54 points, with 216 empty bands and a smearing of 0.05 eV.", "The remaining notes are on the crystal's structure and ground state.", "The measured crystal that matches it was made under high pressure, and may be only metastable at normal pressure.", "r²SCAN binds monovalent Cu in oxides too weakly against divalent Cu and the metal, by about 0.1 eV for each Cu atom in our test against measurement. So it makes Cu₂O unstable against CuO and Cu, though the real one is stable.", "In our tests on oxides, the gap in r²SCAN with a U missed measured ones by 0.5 eV on average, and was about as often too wide as too narrow.", "r²SCAN+U can choose the wrong magnetic order, or give one to a crystal that really has none."], "structure": {"cell": {"a": 7.365}, "sites": [["Y", "2a", 0, 0, 0], ["Cu", "6b", 0, 0.5, 0.5], ["Fe", "8c", 0.25, 0.25, 0.25], ["O", "24g", 0, 0.1648, 0.3085]], "relaxed_in": "r²SCAN+U (U = 2.5 eV on Fe)", "starting_structure": "a measured one from the Crystallography Open Database"}, "values": {"anisotropy_constant_MJ_per_m3": null, "orbital_moments_μB": {"spins along a": {"Fe": 0.014}}}, "ground_state": {"method": "r²SCAN+U", "program": "dft", "energy_above_hull_meV_per_atom": 24, "magnetic_order": "antiferromagnetic"}, "run_times": {"this_property": ["r²SCAN single point with force-theorem magnetic anisotropy, 2 runs (40 atoms, spin-polarised): 30 s (3×3×3 k-mesh) and 49 s (54 k-points) on 16 vCPUs (AMD EPYC)."]}}